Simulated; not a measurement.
{"formula": "Ge3Te2Se", "space_group": "P3m1", "property": "second-order optical susceptibility", "method": {"name": "r²SCAN perturbation theory to third order, for the electrons at low frequency with the ions held, on the structure from r²SCAN+rVV10", "program": "The DFT code, with our own scripts for the figures over directions", "known_error": "In our tests on CdTe, ZnGeP₂, GaAs and ZnO, whose gaps in r²SCAN are under 1.5 eV, the largest entries were 1.2, 1.2, 1.35 and 3.2 times those measured with infrared light (ZnO's by Zu et al., arXiv:2304.14532), and a smaller entry was far rougher."}, "notes": ["The response has local fields but no excitons, and keeps r²SCAN's own gap, which is about 1.0 eV on its k-mesh, though a mesh can miss the band edges.", "d is half of χ⁽²⁾, in Voigt's notation with x along a and z along c. Symmetry, and Kleinman's at low frequency, gives the entries that aren't listed, and all change sign in the inverted crystal.", "A powder's d is Kurtz and Perry's root mean square over orientations, which ignores phase matching. The largest d is a size, without its sign.", "The values leave out spin–orbit coupling.", "The remaining notes are on the crystal's structure and ground state.", "Without spin–orbit coupling, a narrow gap in r²SCAN+rVV10 of a compound of Sb, Te, Hg or Tl can be too wide as well as too narrow.", "With spin–orbit coupling a gap in r²SCAN+rVV10 is usually too narrow, so it needn't be nearer the real one than the gap without."], "caution": "The crystal's structure or ground state is in some doubt; see the notes after the results.", "structure": {"cell": {"a": 4.093, "c": 10.596}, "sites": [["Ge", "1a", 0, 0, 0], ["Ge", "1b", "1/3", "2/3", 0.309], ["Ge", "1c", "2/3", "1/3", 0.6558], ["Te", "1a", 0, 0, 0.4506], ["Te", "1b", "1/3", "2/3", 0.797], ["Se", "1c", "2/3", "1/3", 0.1179]], "relaxed_in": "r²SCAN+rVV10", "starting_structure": "a calculated one from the Open Quantum Materials Database"}, "values": {"powder_d_pm_per_V": 1832, "largest_d_with_pump_and_harmonic_polarised_alike_pm_per_V": 2709, "light_polarised_for_that_d": "at θ = 63° from z and φ = 30° from x", "d_pm_per_V": {"d31": -1563, "d22": 1428, "d33": -81.8}, "refractive_indices_for_light_polarised": {"across c": 6.004, "along c": 5.345}, "miller_ratio_pm_per_V": 0.053}, "ground_state": {"method": "r²SCAN+rVV10", "program": "dft", "energy_above_hull_meV_per_atom": 45, "magnetic_order": "none"}, "notes_on_the_results": {"notes": ["Miller's ratio is the powder's d over the cube of the mean linear susceptibility. The run bounds its own numerical error at 3.37 pm/V in an entry of d.", "The remaining notes are on the crystal's structure and ground state.", "Learned potentials relaxed some other structures of this formula and put them higher, and DFT didn't calculate them, so one may still be lower."]}, "run_times": {"this_property": ["r²SCAN DFPT Raman tensors and χ⁽²⁾ with their ground state (6 atoms, 108 k-points, 605-point k-mesh for the density and further k-points of its own for the field's response): 26 min on 16 vCPUs (AMD EPYC)."]}}